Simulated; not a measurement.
{"formula": "BaPt4Si4", "space_group": "I4/m", "property": "surface energy and work function", "of": {"face": "(1 1 0)", "terminations": ["Si, with Pt at 0.71 Å beneath it as cut", "Pt, with Si at 0.09 Å beneath it as cut"]}, "method": {"name": "r²SCAN on a slab", "program": "dft", "known_error": "In our r²SCAN tests, work functions were 0.2 eV too low on average and up to 0.7 (37 faces of 16 crystals), and five elements' mean surface energies within 21% of measurement; compounds' are untested."}, "notes": ["The surface stress is rough: in our test on one face of a metal, it went from 0.8 to 1.9 N/m with the mesh and the thickness.", "The cut breaks 14.5 Pt–Si (2.40 to 2.65 Å), 10.8 Ba–Pt (3.28 to 3.78 Å) and 3.6 Ba–Si (3.46 Å) bonds per nm², for the two new faces together.", "The slab's two sides differ, so its energy and stress are their means, and any pair of numbers is in the order of the terminations.", "The slab is bare and stoichiometric. A learned potential (PET-OMat) chose its cut and starting positions, from which r²SCAN relaxed it, with its middle held. A reconstruction may have been missed, and no other thickness was tried.", "The values leave out spin–orbit coupling."], "structure": {"cell": {"a": 8.508, "c": 4.6}, "sites": [["Ba", "2a", 0, 0, 0], ["Pt", "8h", 0.1871, 0.3375, 0], ["Si", "8h", 0.1203, 0.6114, 0]], "relaxed_in": "r²SCAN", "starting_structure": "a calculated one, made by putting other elements into a structure from the Materials Project or the Crystallography Open Database and relaxing it with the learned potential PET-OMat", "slab": {"atoms": 27, "thickness_A": 18.0, "surface_cell": {"a": 4.6, "b": 6.44, "gamma": 69.1}}}, "values": {"mean_surface_energy_J_per_m2": 1.07, "work_function_eV": [4.38, 5.15], "mean_tensile_surface_stress_averaged_over_directions_N_per_m": 3.5, "outer_atoms_move_out_from_slab_middle_A": [{"Si": -0.18}, {"Pt": -0.14}]}, "ground_state": {"method": "r²SCAN", "program": "dft", "energy_above_hull_meV_per_atom": 5, "magnetic_order": "none"}, "notes_on_the_results": {"notes": ["Another cut of this face gives 1.11 J/m².", "The remaining notes are on the crystal's structure and ground state.", "The crystal's relaxation began in space group I4 with 9 atoms in the primitive cell, and ended within 0.03 Å of the higher symmetry of space group I4/m."]}, "run_times": {"this_property": ["The learned potential PET-OMat, first guess at the structure, which DFT may not use (9 atoms): 9 s on 4 vCPUs (AMD EPYC).", "The learned potential PET-OMat, screening and relaxations of candidate slabs, 3 runs (at most 112 atoms): from 91 s (1 face) to 5.4 min (13 faces) on 16 vCPUs (Intel Xeon), summing to 8.8 min.", "r²SCAN relaxation in a fixed cell, 3 runs (cell with vacuum): from 50 s (36 atoms, 24 k-points, 5 steps) to 2.8 min (54 atoms, 20 k-points, 10 steps) on 16 vCPUs, summing to 5.8 min.", "r²SCAN relaxation in a fixed cell (27 atoms, 40 k-points, cell with vacuum, 11 steps): 9.7 min on 4 vCPUs (Intel Xeon Platinum 8375C).", "r²SCAN single point, 3 runs: from 67 s (9 atoms, 1,200 k-points) to 2.8 min (36 atoms, 48 k-points, cell with vacuum) on 4 vCPUs, summing to 5.9 min.", "r²SCAN single point, 4 runs: from 75 s (18 atoms, 672 k-points) to 2.0 min (54 atoms, 42 k-points, cell with vacuum) on 16 vCPUs, summing to 7.0 min.", "r²SCAN single point (27 atoms, 84 k-points, cell with vacuum): 4 s on one H100 GPU.", "r²SCAN relaxation in a fixed cell (27 atoms, 64 k-points, cell with vacuum, 6 steps): 53 s on 16 vCPUs (AMD EPYC).", "r²SCAN single point, 2 runs: 40 s (9 atoms, 1,584 k-points) and 66 s (27 atoms, 144 k-points, cell with vacuum) on 16 vCPUs (AMD EPYC).", "Together these used 7.5 vCPU-hours and 4 s of an H100.", "These runs were for 5 cuts of its faces together."]}}